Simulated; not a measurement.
{"formula": "Rb3VO(CO3)(O2)2", "space_group": "Cm", "property": "refractive index and optical absorption", "method": {"name": "r²SCAN by independent particles, moved to HSE06's gap, without excitons, local fields, phonons or spin–orbit coupling", "program": "dft", "known_error": "In our tests on 54 crystals with direct gaps over 1.2 eV, it missed the refractive index measured below the gap by 3% on average, while Abbe numbers were about a quarter too high, and absorption near the edge was often only half the measured."}, "notes": ["The onsets share the error of HSE06's gap. In our tests on 35 oxides of early transition metals to which it gave over 4 eV, HSE06's gap was always wider than the measured one, mostly an edge of absorption, by 1.0 eV on average.", "Coordinates of k are in the reciprocal axes of the conventional cell.", "The remaining notes are on the crystal's structure and ground state.", "In a chromate or an alkali metal's vanadate, the gap in r²SCAN can be too wide, as four were by 15 to 23% in our tests."], "values": {"refractive_index_at_long_wavelengths": 1.67, "electronic_permittivity": 2.79, "refractive_index_at_589_nm": 1.7, "refractive_index_at_589_nm_by_polarisation": {"nearly perpendicular to the bc plane": 1.68, "along b": 1.69, "at 4° from c": 1.72}, "birefringence_at_long_wavelengths": 0.031, "birefringence_at_589_nm": 0.037, "abbe_number": 35, "onset_of_direct_absorption_at_1_per_μm_eV": 4.23, "onset_above_band_gap_eV": 0.1, "onset_of_direct_absorption_at_10_per_μm_eV": 4.51, "direct_absorption_at_589_nm_per_μm": 0, "efficiency_of_an_ideal_solar_cell_0.5_μm_thick_by_direct_absorption_percent": 0.0}, "structure": {"cell": {"a": 9.122, "b": 9.632, "c": 5.845, "beta": 122.93}, "sites": [["Rb", "2a", 0, 0, 0], ["Rb", "4b", 0.0328, 0.282, 0.5473], ["V", "2a", 0.4025, 0, 0.9114], ["C", "2a", 0.7346, 0, 0.252], ["O", "2a", 0.2982, 0, 0.581], ["O", "2a", 0.6387, 0, 0.3513], ["O", "2a", 0.6465, 0, 0.9827], ["O", "2a", 0.8986, 0, 0.3937], ["O", "4b", 0.2925, 0.1334, -0.0013], ["O", "4b", 0.4251, 0.199, 0.9722]], "relaxed_in": "r²SCAN", "starting_structure": "a calculated one from the Open Quantum Materials Database"}, "ground_state": {"method": "r²SCAN", "program": "dft", "energy_above_hull_meV_per_atom": 51, "magnetic_order": "none"}, "notes_on_the_results": {"notes": ["Every transition is moved up by 1.46 eV, which makes the least direct gap 4.23 eV, as in HSE06. The band gap in HSE06 is 4.13 eV, and without phonons nothing is absorbed between the two.", "The transition across r²SCAN's least direct gap, at the zone-boundary point k = (1, 0, −0.5), is weak: its Kane energy 2|p|²/m is 0.02 eV, as a mean over polarisations. The first transition at that point whose mean Kane energy is 1 eV or more lies 2.60 eV higher.", "Some polarisation reaches 1 per μm at 4.23 eV, and each has done so by 4.46 eV. But they don't all reach it at once until 5.81 eV.", "Up to 11 eV, the mean ε₂, smoothed, has 9 peaks, of which the lowest in energy and the most prominent are 0.88 at 4.6 eV, 3.7 at 6.9 eV, 5.0 at 7.4 eV and 3.4 at 10.1 eV."]}, "run_times": {"this_property": ["HSE06 single point with band energies (13 atoms, 45 k-points, bands at 6 k-points): 26 s on 16 vCPUs (AMD EPYC).", "r²SCAN single point with independent-particle optics, 2 runs (13 atoms, 75 k-points): 25 s (1 k-point for the optics, 28 empty bands) and 4.4 min (50 empty bands) on 4 vCPUs (AMD EPYC).", "Together these used 26 vCPU-minutes."]}}